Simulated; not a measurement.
{"formula": "AlTa2O6", "space_group": "P4_2/mnm", "property": "refractive index and optical absorption", "method": {"name": "r²SCAN by independent particles, moved to HSE06's gap, without excitons, local fields, phonons or spin–orbit coupling", "program": "dft", "known_error": "We have no test on magnets, and in our tests on 54 other crystals with direct gaps over 1.2 eV, it missed the refractive index measured below the gap by 3% on average."}, "notes": ["Spin–orbit coupling, which is left out, may change the gap and this spectrum.", "The onsets share the error of HSE06's gap. We have no test on such magnets, and in our tests on 44 magnetic insulators of 3d metals HSE06 missed the measured gap by 0.7 eV on average.", "Coordinates of k are in the reciprocal axes of the conventional cell.", "The remaining notes are on the crystal's structure and ground state.", "r²SCAN can choose the wrong magnetic order, or give one to a crystal that really has none."], "caution": "Some of these results are doubtful; see the notes after them.", "structure": {"cell": {"a": 4.632, "c": 8.98}, "sites": [["Al", "2a", 0, 0, 0], ["Ta", "4e", 0, 0, 0.3392], ["O", "4f", 0.2859, 0.2859, 0], ["O", "8j", 0.3053, 0.3053, 0.3398]], "relaxed_in": "r²SCAN", "starting_structure": "a calculated one from the Alexandria database"}, "values": {"refractive_index_at_long_wavelengths": 2.41, "electronic_permittivity": 5.83, "refractive_index_at_589_nm": 1.9, "refractive_index_at_589_nm_by_polarisation": {"across c": 1.96, "along c": 1.82}, "birefringence_at_long_wavelengths": 0.611, "birefringence_at_589_nm": 0.131, "abbe_number": null, "onset_of_direct_absorption_at_1_per_μm_eV": 1.54, "onset_above_band_gap_eV": 0.07, "onset_of_direct_absorption_at_10_per_μm_eV": 1.64, "direct_absorption_at_589_nm_per_μm": 7.2, "efficiency_of_an_ideal_solar_cell_0.5_μm_thick_by_direct_absorption_percent": 28.0}, "ground_state": {"method": "r²SCAN", "program": "dft", "energy_above_hull_meV_per_atom": 34, "magnetic_order": "antiferromagnetic"}, "notes_on_the_results": {"notes": ["Every transition is moved up by 0.77 eV, which makes the least direct gap 1.54 eV, as in HSE06. The band gap in HSE06 is 1.47 eV, and without phonons nothing is absorbed between the two.", "The transition across r²SCAN's least direct gap, at a point near k = (0.25, 0.25, 0.5), is weak: its Kane energy 2|p|²/m is 0.09 eV, as a mean over polarisations (0.00 across c and 0.26 along c). No transition at that point up to 3.0 eV higher has a mean Kane energy of 1 eV.", "The polarisations' onsets lie close together: their spread, from where one reaches 1 per μm to where all do, is 0.06 eV.", "Up to 9 eV, the mean ε₂, smoothed, has peaks of 4.2 at 1.8 eV, 7.9 at 3.2 eV, 5.9 at 5.7 eV and 5.7 at 7.0 eV.", "Light of 589 nm lies above the direct gap, so the index there is the real part of a complex one, which we haven't tested and which can change fast with the wavelength. The mean index rises by 0.2836 from 656 to 486 nm, for an Abbe number of 3.2, which doesn't count, since the crystal absorbs at or near those wavelengths.", "Sunlight (AM1.5G) offers 29.9 mA/cm² above the band gap of 1.47 eV, of which a film 500 nm thick on a mirror, with no reflection at its front, absorbs 26.0 by direct transitions. With only the radiative loss of a perfect absorber with that gap, a film's efficiency would be 28.0%. That is as uncertain as the absorption near the edge.", "The shift exceeds the gap that it corrects, so the strength of the absorption near the edge is uncertain. Where that absorption is strong, the index is uncertain too, even at long wavelengths. In a magnet one shift for all transitions is crude, and those within an ion's own shell, which colour many such crystals, are missing.", "The remaining notes are on the crystal's structure and ground state.", "Where a spin is spread over several atoms, as here, the gap in r²SCAN was typically about half of HSE06's in our tests."]}, "run_times": {"this_property": ["HSE06 single point with band energies (18 atoms, 75 k-points, bands at 4 k-points, spin-polarised): 61 s on 16 vCPUs (Intel Xeon).", "r²SCAN single point with independent-particle optics, 2 runs (18 atoms, 192 k-points, spin-polarised): 19 s (1 k-point for the optics, 43 empty bands) and 6.1 min (66 empty bands) on 16 vCPUs (AMD EPYC).", "Together these used 2.0 vCPU-hours."]}}